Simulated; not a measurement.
{"formula": "YPt5Al2", "space_group": "I4/mmm", "property": "shifts of the vibrations at Γ with pressure", "method": {"name": "harmonic modes at Γ, from force constants by perturbation theory in r²SCAN, in cells with 2% less and more volume, with the shape and atoms relaxed", "program": "The DFT code, with our own scripts for the modes and their slopes", "known_error": "In our only test on a metal, Sb, the slope was nearly twice the measured one, while in 14 insulators without moments, half of 62 measured slopes, all under 10 cm⁻¹ per GPa, were met within 0.4."}, "notes": ["A Grüneisen parameter is −d ln ν/d ln V, and a slope is that times the frequency over the bulk modulus, both at zero pressure and 0 K.", "In our tests, two codes' Grüneisen parameters differed by up to 0.15 for lines above 170 cm⁻¹, and mostly by up to 0.4 for those from 90 to 150, and none under 90 was compared. For a line near 90 cm⁻¹ that pressure softens fast, they were −5.9 and −4.4.", "In our tests on 20 non-magnetic metals in r²SCAN, 1.5 times the k-points along each axis changed the highest line's Grüneisen parameter by 3% or less in 18, and by 10 and 14% in the other two.", "The k-points can move a metal's low modes far: in our tests a denser mesh raised one by half in one metal, and made a large imaginary one real in another.", "The values leave out spin–orbit coupling."], "caution": "Some of these results are doubtful; see the notes after them.", "structure": {"cell": {"a": 4.092, "c": 15.086}, "sites": [["Y", "2a", 0, 0, 0], ["Pt", "2b", 0, 0, 0.5], ["Pt", "8g", 0, 0.5, 0.1443], ["Al", "4e", 0, 0, 0.2522]], "relaxed_in": "r²SCAN", "starting_structure": "a calculated one from the Materials Cloud three-dimensional crystals database, as copied in the data set Massive Atomic Diversity"}, "values": {"highest_mode_slope_cm-1_per_GPa": 3.0, "highest_mode_gruneisen_parameter": 1.6, "least_gruneisen_parameter_of_modes_from_50_cm-1": 1.58, "modes": [{"frequency_cm-1": 73, "symmetry": "Eg", "allowed_in": "Raman", "gruneisen_parameter": 2.7, "slope_cm-1_per_GPa": 1.1, "kinetic_energy_and_motion": "Pt 100%"}, {"frequency_cm-1": 81, "symmetry": "Eu", "allowed_in": "infrared", "gruneisen_parameter": 3.7, "slope_cm-1_per_GPa": 1.6, "kinetic_energy_and_motion": "Pt 91%"}, {"frequency_cm-1": 96, "symmetry": "B2u", "allowed_in": "neither Raman nor infrared", "gruneisen_parameter": 2.7, "slope_cm-1_per_GPa": 1.4, "kinetic_energy_and_motion": "Pt 100%"}, {"frequency_cm-1": 98, "symmetry": "B1g", "allowed_in": "Raman", "gruneisen_parameter": 2.6, "slope_cm-1_per_GPa": 1.4, "kinetic_energy_and_motion": "Pt 100%"}, {"frequency_cm-1": 105, "symmetry": "A2u", "allowed_in": "infrared", "gruneisen_parameter": 3.5, "slope_cm-1_per_GPa": 2.0, "kinetic_energy_and_motion": "Pt 96%"}, {"frequency_cm-1": 122, "symmetry": "A1g", "allowed_in": "Raman", "gruneisen_parameter": 2.0, "slope_cm-1_per_GPa": 1.3, "kinetic_energy_and_motion": "Pt 100%"}, {"frequency_cm-1": 136, "symmetry": "Eg", "allowed_in": "Raman", "gruneisen_parameter": 2.3, "slope_cm-1_per_GPa": 1.6, "kinetic_energy_and_motion": "Pt 97%"}, {"frequency_cm-1": 142, "symmetry": "Eu", "allowed_in": "infrared", "gruneisen_parameter": 2.3, "slope_cm-1_per_GPa": 1.7, "kinetic_energy_and_motion": "Pt 94%"}, {"frequency_cm-1": 179, "symmetry": "Eu", "allowed_in": "infrared", "gruneisen_parameter": 2.48, "slope_cm-1_per_GPa": 2.3, "kinetic_energy_and_motion": "Y 78%, Pt 22%"}, {"frequency_cm-1": 187, "symmetry": "A2u", "allowed_in": "infrared", "gruneisen_parameter": 2.47, "slope_cm-1_per_GPa": 2.4, "kinetic_energy_and_motion": "Y 86%"}, {"frequency_cm-1": 266, "symmetry": "Eu", "allowed_in": "infrared", "gruneisen_parameter": 1.72, "slope_cm-1_per_GPa": 2.4, "kinetic_energy_and_motion": "Al 94%"}, {"frequency_cm-1": 282, "symmetry": "A1g", "allowed_in": "Raman", "gruneisen_parameter": 1.93, "slope_cm-1_per_GPa": 2.9, "kinetic_energy_and_motion": "Al 100%"}, {"frequency_cm-1": 350, "symmetry": "Eg", "allowed_in": "Raman", "gruneisen_parameter": 1.58, "slope_cm-1_per_GPa": 2.9, "kinetic_energy_and_motion": "Al 96%"}, {"frequency_cm-1": 352, "symmetry": "A2u", "allowed_in": "infrared", "gruneisen_parameter": 1.6, "slope_cm-1_per_GPa": 3.0, "kinetic_energy_and_motion": "Al 94%"}], "bulk_modulus_GPa": 190, "percent_change_of_axes_for_1_percent_of_volume": {"a": 0.32, "c": 0.36}}, "ground_state": {"method": "r²SCAN", "program": "dft", "energy_above_hull_meV_per_atom": 0, "magnetic_order": "none"}, "notes_on_the_results": {"notes": ["If it's really a metal, free electrons largely hide the infrared lines.", "A separate calculation of its harmonic spectrum, by frozen waves, found no imaginary mode at its own wavevectors."]}, "run_times": {"this_property": ["r²SCAN relaxation in a fixed cell, 7 runs (8 atoms, 800 k-points): from 7 s (2 steps) to 16 s (3 steps) on 16 vCPUs (AMD EPYC), summing to 72 s.", "r²SCAN DFPT Γ-point phonons with their ground state, 3 runs (8 atoms, 800 k-points): 7.6 to 15 min each on 16 vCPUs (AMD EPYC), summing to 36 min.", "Together these used 9.8 vCPU-hours."]}}